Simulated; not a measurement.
{"formula": "SrNb2O6", "space_group": "P2_1/c", "property": "point defect", "of": {"defect": "F on O's site", "site": ["O", "4e", 0.2486, 0.1408, 0.3711]}, "method": {"name": "r²SCAN supercell at one k-point, searched from several starting structures in PBEsol, relaxed in VASP, given its energies by single points in our DFT code, corrected for its size, and set against HSE06's band edges", "program": "VASP 6.6.1 for the supercells' structures, with our DFT code for their energies, our DFT code for the band edges and the permittivity, and pydefect 0.10.1 for the correction", "known_error": "Twenty donors' levels were 0.15 eV from measured ones on average, but the seven deeper than 0.1 eV were 0.4 off and the worst 1.4; formation energies were 0.5 eV off for Schottky and Frenkel pairs, nearly all in halides, and a like calculation of neutral oxygen vacancies was 0.8 eV off. All those tests but the oxygen vacancies' had VASP's energies for the supercells, and not our DFT code's. The cells weren't relaxed again in our DFT code, which would usually change the energies only slightly. A capture's relaxation and emission peak are more sensitive to that."}, "notes": ["Charges from +1 to −1 were calculated, in a supercell of 72 atoms whose images lie 9.5 Å apart. There, at one mean-value k-point, away from Γ, VASP relaxed ten defect structures with PBEsol, and then, with r²SCAN, the best at each charge that the defect held. A relaxation stops, often at its first step in the second functional, once it is predicted to gain under 4 meV more in the first or 8 meV in the second, and that gain is counted. One that runs out of steps may have up to 50 meV left. The size correction (after Kumagai and Oba) uses a static permittivity of 16 to 51 by axis. Of three sites it is on the one that is lowest at a charge of +1, by 0.20 and 0.43 eV in PBEsol. Its other charges were started only there, and on another site its levels may differ. Of the six sites that O has, only three were calculated.", "Only the nearest neighbours are listed, so longer bonds may be left out. In such a compound of Nb, HSE06's gap may be too wide as well as too narrow, and the levels' depths err with it. The edges' error also passes into the formation energies of charged states, and of those with a shallow or localised carrier.", "The remaining notes are on the crystal's structure and ground state.", "In a wide-gap oxide of Ti, V, Nb, Ta, Mo or W, the gap in r²SCAN is typically 0 to 15% below the measured edge of absorption, by our tests."], "caution": "Some of these results are doubtful; see the notes after them.", "structure": {"cell": {"a": 7.717, "b": 5.601, "c": 11.046, "beta": 90.32}, "sites": [["Sr", "4e", 0.2499, 0.0352, 0.0391], ["Nb", "4e", 0.0122, 0.5258, 0.144], ["Nb", "4e", 0.4765, 0.0336, 0.3573], ["O", "4e", 0.0336, 0.7187, 0.9743], ["O", "4e", 0.0483, 0.6373, 0.712], ["O", "4e", 0.2486, 0.1408, 0.3711], ["O", "4e", 0.2508, 0.0328, 0.6462], ["O", "4e", 0.4491, 0.6421, 0.7129], ["O", "4e", 0.4668, 0.7195, 0.9743]], "relaxed_in": "r²SCAN", "starting_structure": "a measured one from the Crystallography Open Database"}, "values": {"host_band_gap_eV": 4.53, "stable_charges": [1, 0], "further_charges_may_be_stable": true, "transition_levels": [{"charges": "+1/0", "above_valence_band_eV": 4.2, "below_conduction_band_eV": 0.33, "kind": "electron localised at the defect"}], "formation_energy_with_fermi_level_at_valence_band_top_eV": {"+1": -3.77, "0": 0.43}, "formation_energy_with_fermi_level_in_mid_gap_eV": -1.51, "growth_for_these_energies": {"favours_the_defect": "most", "chemical_potentials_from_elements_at_0_K_eV": {"F": -4.17, "O": -3.52}, "in_equilibrium_with": ["solid SrF₂ from the Materials Project", "solid NbO₂ from the Materials Project"]}, "unpaired_electrons": {"+1": 0, "0": 1}, "capture_of_a_carrier": {"charge_before": 0, "captures": "hole", "zero_phonon_line_eV": 4.2, "relaxation_energy_eV": 0.54, "mean_phonon_energy_meV": 80, "huang_rhys_factor": 6.7, "classical_barrier_to_nonradiative_capture_eV": 6.2, "emission_peak_if_radiative_eV": 3.66, "emission_width_at_300_K_eV": 0.51}}, "ground_state": {"method": "r²SCAN", "program": "our DFT code", "energy_above_hull_meV_per_atom": 0, "magnetic_order": "none"}, "notes_on_the_results": {"notes": ["Aligned by the mean electrostatic potential, HSE06's valence-band top lies 0.72 eV below r²SCAN's, and its conduction-band bottom 0.30 eV above r²SCAN's, whose gap is 3.51 eV with the supercell's settings. Unless it is said below, a deep level stays put while those edges move, so its depth changes by that edge's shift.", "The formation energies and levels are from single points in our DFT code with r²SCAN, at the same k-point, on the structures that VASP relaxed: the perfect cell's and the defect's at a charge of +1, and also as the trapped electron distorts it. The elements' energies are our DFT code's too, as the chemical potentials are. The structures, the spins, the orbitals that decide which states count and the relaxation that follows a capture are VASP's. So are r²SCAN's own gap and band edges above, and the energy by which the perfect crystal traps a carrier, which therefore compares only roughly with the energies here.", "At the level (+1/0) the electron is localised on and around one Nb (one with 1 F and 5 O neighbours). Its energy is taken from the orbital that it fills, in the distorted cell with that orbital empty, since r²SCAN would spread it out, and moves with the conduction-band bottom from r²SCAN to HSE06. It isn't known whether the defect can turn negative, since no starting structure put a second electron into the first one's distortion.", "At a charge of +1, it has 2 Nb at 2.15 to 2.22 Å and 1 Sr at 2.54 Å, where O had 2 Nb at 1.87 to 2.12 Å and 1 Sr at 2.60 Å. At a charge of 0 the defect has the localised electron. 33% of its orbital is on one Nb, with 35% in all on two more Nb nearby. The first Nb's 5 bonds to O, of 1.89 to 2.17 Å, lengthen by 0.02 Å, and its bond to F, of 2.15 Å, hardly changes.", "At a charge of 0 the defect can capture a hole from the valence-band top, which frees 4.20 eV. The atoms then move, by 1.2 amu^½ Å in mass-weighted distance, and give 0.54 eV to phonons, so the emission peaks at 3.66 eV. Of that relaxation, 0.32 eV is the correction for the cell's size, mostly for the ions' polarisation beyond it. The motion and its forces are only those within the cell. By the forces that set off that motion, the phonons' mean energy is 80 meV, and so the Huang–Rhys factor is 6.7. That makes the band 0.49 eV wide at half its height in the cold, and 0.51 eV at 300 K. The two states' parabolas cross 6.2 eV up, which is the classical barrier to capture without light. Any error in HSE06's gap passes into these energies. Stiff modes rule the phonons' mean energy, so the Huang–Rhys factor is a lower bound. The hole is taken from its band's edge, though by this method it first traps itself in this crystal, by 0.84 eV, which would lower the zero-phonon line by as much. In our tests in GaN, this method's emission peaks were 0.15 to 0.9 eV too low.", "At a charge of −1 the extra electrons spread widely from each of the search's usual starting structures that settled in PBEsol, whose conduction band lies too low. So four distorted starting structures were relaxed again at a k-point where that band lies 0.07 eV higher. None gave a settled structure with those electrons localised in the gap. A DX centre isn't ruled out.", "By this method an electron also traps itself in the perfect crystal, by perhaps 0.20 eV, so no more than the rest of its depth binds it to the defect.", "F₂ and O₂ are taken as no richer than at 1000 K and 1 bar, and all else is at 0 K. With the Fermi level less than 3.77 eV above the valence-band top its energy is below zero, so it would form until it had pushed the Fermi level back."]}, "run_times": {"this_property": ["Our DFT code, r²SCAN single point, 5 runs: from 19 s (72 atoms, 1 k-point) to 54 s (36 atoms, 90 k-points) on 4 vCPUs (Intel Xeon), summing to 2.8 min.", "Our DFT code, HSE06 single point (36 atoms, 18 k-points): 1.7 min on 16 vCPUs (AMD EPYC 9R45).", "Our DFT code, r²SCAN single point with band energies, 2 runs (36 atoms, 48 k-points): 35 s (bands at 4 k-points) and 85 s (bands at 12 k-points) on 4 vCPUs (Intel Xeon).", "Our DFT code, r²SCAN DFPT Γ-point phonons, permittivity and Born charges with their ground state (36 atoms, 24 k-points, further k-points of its own for the field's response): 7 s on one H100 GPU.", "pydefect, finite-size charge corrections, 13 runs: 2 to 3 s each on 4 vCPUs (AMD EPYC), summing to 30 s.", "Its runs, timed or not, include those on the perfect crystal, and any on an element, but not those behind its hull of competing phases."]}}